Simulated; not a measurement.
{"formula": "Sr2Zn3Al4Si", "space_group": "P-4m2", "property": "electric field gradients and quadrupole couplings", "method": {"name": "r²SCAN", "program": "dft", "known_error": "In our tests on 74 crystals, 83 quadrupole couplings of various elements lay typically 10% from the measured ones, and within 25% four times in five, though small ones can be far off."}, "notes": ["The gradients are for atoms at rest. Vzz is the tensor's principal value of largest size. A coupling is the size of eQVzz/h, for the isotope's tabulated quadrupole moment Q (Stone, IAEA, INDC(NDS)-0833, 2021). A site's number counts its element's sites in the structure's order."], "caution": "Some of these results are doubtful; see the notes after them.", "values": {"sites": {"Sr": {"Vzz_1e21_V_per_m2": -2.21, "asymmetry": 0.94, "isotope": "87Sr", "quadrupole_coupling_size_MHz": 16.3, "highest_NQR_line_MHz": 2.51}, "Zn1": {"Vzz_1e21_V_per_m2": -6.33, "asymmetry": 0.0, "isotope": "67Zn", "quadrupole_coupling_size_MHz": 18.7, "highest_NQR_line_MHz": 5.61}, "Zn2": {"Vzz_1e21_V_per_m2": -1.7, "asymmetry": 0.09, "isotope": "67Zn", "quadrupole_coupling_size_MHz": 5.02, "highest_NQR_line_MHz": 1.5}, "Al1": {"Vzz_1e21_V_per_m2": -1.51, "asymmetry": 0.0, "Vzz_axis": "along c", "isotope": "27Al", "quadrupole_coupling_size_MHz": 5.37, "highest_NQR_line_MHz": 1.61}, "Al2": {"Vzz_1e21_V_per_m2": -1.66, "asymmetry": 0.0, "Vzz_axis": "along c", "isotope": "27Al", "quadrupole_coupling_size_MHz": 5.88, "highest_NQR_line_MHz": 1.76}, "Al3": {"Vzz_1e21_V_per_m2": 1.07, "asymmetry": 0.79, "Vzz_axis": "at right angles to c", "isotope": "27Al", "quadrupole_coupling_size_MHz": 3.79, "highest_NQR_line_MHz": 1.04}, "Si": {"Vzz_1e21_V_per_m2": -2.82, "asymmetry": 0.0}}}, "structure": {"cell": {"a": 4.309, "c": 11.008}, "sites": [["Sr", "2g", 0, 0.5, 0.2453], ["Zn", "1a", 0, 0, 0], ["Zn", "2g", 0, 0.5, 0.6369], ["Al", "1c", 0.5, 0.5, 0.5], ["Al", "1d", 0, 0, 0.5], ["Al", "2g", 0, 0.5, 0.87], ["Si", "1b", 0.5, 0.5, 0]], "relaxed_in": "r²SCAN", "starting_structure": "a calculated one from the Alexandria database"}, "ground_state": {"method": "r²SCAN", "program": "dft", "energy_above_hull_meV_per_atom": 45, "magnetic_order": "none"}, "notes_on_the_results": {"notes": ["By Löwdin's projections, Al1's p orbital along the axis of Vzz holds 1.01 electrons, and the two across it 0.80 each on average; Al2's p orbital along the axis of Vzz holds 1.01 electrons, and the two across it 0.79 each on average; Al3's p orbital along the axis of Vzz holds 0.68 electrons, and the two across it 0.92 each on average. These counts move charge from anions to cations, so they compare only between sites with like neighbours, and to about 0.03 electron. In our tests such counts followed large changes of a gradient, but not always those of about 10%.", "At Sr, Zn1, Zn2 and Si, a coarser mesh of k-points may change the gradient by up to a quarter, or by 0.04 × 10²¹ V/m² where it is small.", "Where the asymmetry is near 1, Vzz's sign and axis say little."]}, "run_times": {"this_property": ["r²SCAN single point with electric field gradients, 2 runs (10 atoms): 11 s (968 k-points) and 16 s (1,960 k-points) on 16 vCPUs (AMD EPYC).", "r²SCAN single point (10 atoms, 432 k-points): 25 s on 4 vCPUs (AMD EPYC).", "Together these used 8.9 vCPU-minutes."]}}